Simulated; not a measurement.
{"film": "amorphous In–Ga oxide (In:Ga = 2:1)", "defect": "an oxygen vacancy", "method": "Plane-wave PAW DFT in VASP 6.6.1, with the potentials In_d, Ga_d_GW, Zn, O and H, at 450 eV, in a periodic amorphous cell of about 72 metal atoms, made self-consistent at the one k-point (¼, ¼, ¼). Each run begins with a rough one in PBEsol, which in a charged cell gives a BRMIX warning, as it starts from neutral atoms. Every run is a single point at a structure that r²SCAN relaxed in our DFT code, in a cell that a learned potential had quenched. A defect's structure is a minimum from a search about one site. It needn't be the lowest there, nor its charge the stable one. The cell has one defect for about 100 O, and a uniform background cancels any charge. Its O are matched to the perfect film's by the least movement, which also names any vacant site, and a distance from the defect is from the nearest of that site and its H. r²SCAN and LAK are meta-GGAs, and HSE06 is a screened hybrid. A shift is a core electron's binding energy, as XPS sees it, less its element's mean in the perfect cell. An initial-state shift has no hole, and is that of the depth of r²SCAN's 1s level, for the metals too. A shift with the hole comes from the cost in total energy of taking an electron from one atom's O 1s, In 3d, Ga 2p or Zn 2p shell and out of the cell, while the valence electrons relax, without spin, and the atoms and the other core electrons are held. That cost less the 1s level's depth is set against its mean over eight O, or two atoms of that metal, drawn at random from the perfect cell, and the difference is added to the initial-state shift. A defect's cell is aligned with the perfect one on the levels of the half of the atoms that lie furthest from the defect. The atoms described are any hydroxyl's O, the nearest metal to any H on metal and, where electrons are trapped, the nearby metal or pair of metals whose spheres gain most s electrons in r²SCAN. Beside an H, those must also match the metals that hold the electrons in our DFT code. If that leaves no O or no metal, the most changed one is added, which is that within 4 Å whose 1s level the defect moves most, up or down. In, Ga and Zn count as bonded to O within 2.65, 2.35 and 2.5 Å, and to H within 2.45, 2.2 and 2.25, and H to O within 1.3.", "film's_making": "The film is modelled by 8 cubic, periodic and stoichiometric cells of 180 atoms, with no surface and no hydrogen of their own. A learned potential cooled each from a melt, at 10 K/ps from 1,900 to 700 K, at no pressure. r²SCAN relaxed the cells to zero pressure, though a cube keeps a shear stress of about 1 GPa, and aged them: it put a vacancy (neutral, and +2) or a proton at each O, or a hydride beside each metal atom, relaxed, undid that and relaxed again, and kept any form that was over 0.04 eV lower with no O–O or metal–metal bond. A wider search can still find lower ones. A sputtered or ALD film isn't made so, and its structure may differ.", "known_errors": "An initial-state shift can have the wrong sign beside a defect: in our first 450 or so defects, r²SCAN's hole added 0.4 to 1.0 eV at a hydroxyl, and took 0.3 to 1.0 eV from a metal with trapped electrons, 0.2 ± 0.1 from a hydride's metal and 0.1 ± 0.2 from an O beside a vacancy. Beside a charged defect that was alone, with no free carriers, the shifts would be roughly 0.2 eV higher for each positive charge and lower for each negative one, which can be 100% of them, and that isn't added. The few drawn atoms leave the zero of the shifts with a hole unsure by about 0.04 eV, or 8% of a shift of 0.5 eV. In five defects' cells, a cutoff of 600 eV or four k-points moved r²SCAN's shifts by at most 0.01 eV, or 2% of their mean size. Between gases, such shifts were within about 5% of those of PySCF with all electrons, though each metal had only two or three gases. No larger cell was tried, and no second code has repeated a film.", "lab_check": "Against hydroxyls' measured O 1s shifts in eight crystalline hydroxides and oxyhydroxides, r²SCAN's were 14% (0.16 eV) off on average, mostly too small, which passes our bar of 25%. LAK's and HSE06's were 12% off. In amorphous InGaZnO₄, ZnGa₂O₄ and ZnAl₂O₄, seven separations of O 1s from a metal's line, less the same in that metal's own oxide, were 92% (0.23 eV) off in r²SCAN, which misses that bar, though the sources themselves scatter by 0.1 to 0.3 eV. The shifts of metal–metal bonds in GaSe and InSe had the right sign and were 33% too small, but are too few for a test. No shift at a vacancy or a hydride was checked.", "series": "XPS shifts: oxygen vacancies in amorphous In–Ga oxide (In:Ga = 2:1)", "cell": {"name": "cell 1, site 159", "atoms_with_no_defect": "In48 Ga24 O108", "side_Å": 13.25, "film's_density_g/cm³": 6.44}, "charge": "+2", "metals_about_the_vacant_site_in_the_perfect_film": "In3Ga", "atoms_within_4_Å_of_the_defect_or_described_below,_by_their_numbers_in_this_cell,_xyz_in_Å": "the vacant site: 0.00 0.00 0.00; O 105: 1.13 -0.47 1.17; O 176: -1.11 1.27 -0.52; In 9: -0.72 1.27 1.52; Ga 69: 0.65 -2.01 0.19; O 121: -1.04 -2.05 -0.50; In 25: -1.73 -0.28 -1.62; In 34: 2.33 1.25 0.60; O 128: -0.12 -0.26 -2.99; O 110: 1.29 2.69 -0.61; O 130: 1.85 -2.11 -1.20; Ga 63: -0.47 2.92 -1.08; O 86: 1.08 1.90 2.29; O 75: -2.21 0.33 2.50; Ga 71: 1.11 -1.59 -2.84; Ga 56: 1.55 -1.07 2.96; O 171: -0.98 3.33 0.91; O 126: -3.62 -0.03 -0.40; O 150: -0.15 -1.84 3.15; O 157: 0.98 -3.44 1.33; O 72: 3.55 1.24 -1.09", "atoms": [{"line": "O 1s of atom 105", "is": "the most changed O within 4 Å", "neighbours_(and_how_many_O_each_metal_has)": "Ga at 1.89 Å (4 O), Ga at 1.93 Å (4 O), In at 2.17 Å (5 O), In at 2.56 Å (5 O)", "from_the_defect_Å": 1.69, "in_the_perfect_film": "Ga at 1.81 Å (4 O), Ga at 1.96 Å (5 O), In at 2.08 Å (6 O)", "moved_from_there_Å": 1.01, "initial-state_shift_in_r²SCAN_eV": 1.27, "of_which_the_change_from_the_perfect_film_eV": 1.48, "shift_with_the_hole_eV": {"r²SCAN": 1.27, "LAK": 1.3, "HSE06": 1.31}}, {"line": "Ga 2p of atom 69", "is": "the most changed metal within 4 Å", "neighbours": "O at 1.83, 1.83, 1.85 and 1.89 Å; nearest metal Ga at 3.06 Å", "from_the_defect_Å": 2.13, "in_the_perfect_film": "O at 1.87, 1.94, 1.95, 1.96 and 1.96 Å; nearest metal Ga at 3.05 Å", "moved_from_there_Å": 0.21, "initial-state_shift_in_r²SCAN_eV": 0.51, "of_which_the_change_from_the_perfect_film_eV": 0.59, "shift_with_the_hole_eV": {"r²SCAN": 0.52, "LAK": 0.52, "HSE06": 0.54}}], "other_atoms_within_4_Å": {"columns": "the atom (and its neighbours), its distance from the defect in Å, its initial-state shift in r²SCAN, and the change in that from the perfect film, in eV", "rows": ["O 176 (In2Ga, was In3Ga) 1.77 0.20 0.28", "In 9 (5 O) 2.11 0.66 0.33", "O 121 (In3Ga) 2.35 0.52 0.61", "In 25 (6 O, was 7 O) 2.39 -0.15 -0.17", "In 34 (5 O, was 6 O) 2.71 0.47 0.46", "O 128 (In2Ga) 3.00 0.13 0.07", "O 110 (In2Ga) 3.04 -0.08 0.07", "O 130 (InGa2) 3.05 0.67 0.46", "Ga 63 (5 O) 3.15 -0.10 0.12", "O 86 (In4) 3.17 0.41 0.28", "O 75 (In3Ga) 3.35 0.74 0.19", "Ga 71 (4 O) 3.44 0.32 0.18", "Ga 56 (4 O) 3.51 0.67 0.58", "O 171 (In2Ga2) 3.59 0.17 -0.03", "O 126 (In4) 3.64 0.43 0.39", "O 150 (Ga3) 3.65 0.70 0.04", "O 157 (InGa3) 3.82 0.85 0.38", "O 72 (In3Ga) 3.92 -0.05 0.07"]}, "initial-state_shifts_in_r²SCAN_of_the_cell's_107_O": {"mean_change_from_the_perfect_film_of_the_13_within_4_Å_eV": 0.33, "greatest_eV": {"here": 1.27, "at_the_same_sites_in_the_perfect_film": 1.0}, "number_over_+0.8_eV": {"here": 6, "at_the_same_sites_in_the_perfect_film": 2}}, "rough_addition_to_the_shifts_beside_the_defect_if_it_were_alone,_with_no_background_or_free_carriers,_as_a_point_charge_in_the_film's_calculated_static_permittivity_eV": 0.34, "mean_seconds_for_one_hole_on_16_vCPUs,_with_the_last_two_starting_from_r²SCAN's_orbitals": {"the start in PBEsol": 246, "r²SCAN": 382, "LAK": 610, "HSE06": 2110}, "run_times": ["r²SCAN ground state, with core levels and field gradients, in VASP, 2 runs (179 to 180 atoms): 766 to 1,201 s each on 16 vCPUs (AMD EPYC).", "single points with a core hole in r²SCAN, then LAK, then HSE06, in VASP, 2 runs (179 atoms): 2,894 to 3,806 s each on 16 vCPUs (AMD EPYC, Intel Xeon).", "LAK ground state, with core levels and field gradients, in VASP (179 atoms): 985 s on 16 vCPUs (AMD EPYC).", "HSE06 ground state, with core levels and field gradients, in VASP (179 atoms): 3,217 s on 16 vCPUs (AMD EPYC)."]}